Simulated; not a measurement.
{"property": "adsorption energy", "adsorbate": "C2H6", "adsorbate_name": "ethane", "adsorbate_formula": "C2H6", "surface": "Ru(0001), with a full layer of H in fcc hollows", "series": ["Adsorption of ethyl compounds, EtX, on Ru(0001), with a full layer of H in fcc hollows, changing the head group X", "Adsorption of the C2 hydrocarbons on Ru(0001), with a full layer of H in fcc hollows, changing the order of the C–C bond", "Adsorption of C2H6 on Ru(0001), changing how the surface is ended"], "definition": "The energy of the slab with one adsorbate, less those of the relaxed clean slab and the free adsorbate, so that a negative one means binding. It has no zero-point, thermal or spin–orbit term.", "method": "Plane-wave PAW DFT, with a dipole correction and Gaussian smearing of 0.2 eV, extrapolated to none. r²SCAN+rVV10 relaxed the slabs at a cutoff of 570 eV with a shifted 2×2 mesh, and their energies are single points with a shifted 3×3 mesh. rev-vdW-DF2 and vdW-DF2 each relaxed the lowest structure and its references again, with no search of its own (so a looser form may be lower in it) and with the slab scaled to its own lattice, at 510 eV (570 for vdW-DF2). The free adsorbate is in a box, at Γ with 0.01 eV of smearing. The DFT code's cutoffs are the middle of a smooth edge, and its single points have its search for lower electronic states. The slab's runs have no spin.", "slab": "The slab was cut from the bulk crystal, with 4 atomic layers. The lowest 2 are held at the bulk's places. Its cell has 64 Ru and 16 H, and one adsorbate on one side, which is 0.99 per nm².", "search": "The learned potential PET-MAD with D3 and another learned potential proposed poses from 240 starts and 48 further moves. DFT took a few steps in 10 trials, and went on to relax 4. The search was for the whole molecule, and didn't look for its reactions, whose products may lie much lower. Starts were put in contact, so a barrier may lie between the gas and a structure here.", "known_errors": "This sort of face wasn't checked against measurements. On others r²SCAN+rVV10 mostly bound small adsorbates too strongly, with mean errors of 23% for atoms, radicals and CO on bare metals, 31% for other molecules there and 41% on bare conducting compounds. Against the RPA on its own structures, on Cu, Ru, Mo and TiN, r²SCAN+rVV10 bound molecules more strongly by 0.42 eV on average (44%, in 38 cases), and atoms and radicals by 0.45 eV (12%, in 17). rev-vdW-DF2 did so by 21% and 13%. In 70 random cases, two searches that were at least as thorough as this one differed by over 0.05 eV in five (by up to 1.2 eV, or about 50%), and in a sixth only one of them found a minimum with the molecule whole. So a lower structure is missed in a few per cent or more. In 25 cases, 1.3 to 2 times the area moved the energy by 0.02 eV on average (1%), and 0.19 at most. On ten metallic faces two more held layers moved CO's and O's energies by 0.06 eV on average (2%), and by 0.13 at most.", "adsorption_energy_eV": {"r²SCAN+rVV10": -0.23, "rev-vdW-DF2": -0.2, "vdW-DF2": -0.2}, "agreement": "The 3 functionals agree on the sign. They span 0.03 eV, or 13% of r²SCAN+rVV10's value.", "in_r²SCAN+rVV10": {"geometry": {"about": "A bond here is a distance within 0.4 Å of the sum of two covalent radii, or 0.3 Å with H.", "binding": "No atom of it is within bonding distance of the surface, and it has no ordinary hydrogen bond.", "pair_that_comes_nearest_to_a_bond_ang": {"adsorbate H to surface Ru": 3.09}, "height_of_its_lowest_C_over_the_outermost_Ru_ang": 3.91, "its_most_changed_bonds_free_and_adsorbed_ang": {"C–H": [[1.091, 1.093], [1.091, 1.093], [1.091, 1.093], [1.091, 1.092]], "C–C": [[1.522, 1.521]]}, "largest_move_in_the_slab_but_for_H_ang": {"Ru": 0.0}, "shortest_distance_to_its_periodic_images_ang": 7.94}, "parts_of_the_energy_eV": {"straining_the_slab": 0.0, "straining_the_adsorbate": 0.0, "joining_the_two_in_those_shapes": -0.23}, "rVV10's_term_within_the_whole_eV": -0.18, "bader_charges_e": {"net_on_the_adsorbate's_atoms": -0.01}, "dipole_of_the_free_adsorbate_debye": 0.0, "work_function_clean_and_covered_eV": [5.08, 5.01], "d_band_centre_of_the_clean_site_from_the_fermi_level_eV": {"Ru": -1.82}, "structure": {"about": "In Å, from the slab's nearest atom, with z along the outward normal.", "cell_ang": [[10.788, 0.0, 0.0], [-5.394, 9.343, 0.0], [0.0, 0.0, 28.0]], "adsorbate": ["C -0.93 0.35 3.03", "C 0.23 -0.64 2.89", "H -1.22 0.76 2.06", "H -0.65 1.19 3.67", "H -1.81 -0.13 3.46", "H 1.10 -0.16 2.44", "H -0.05 -1.48 2.26", "H 0.53 -1.04 3.86"], "nearest_atoms_of_the_slab": ["H 0.00 0.00 0.00", "H -1.35 2.34 0.01", "H -2.71 -0.01 0.01", "H -1.36 -2.34 0.01", "H 1.35 -2.34 0.01", "H 2.69 0.00 0.01", "Ru -1.36 0.78 -1.02", "Ru -0.01 -1.56 -1.02", "H 1.34 2.33 0.02", "Ru 1.34 0.78 -1.02", "H -4.05 2.33 0.02", "H 0.00 -4.67 0.02"]}}, "as_the_other_functionals_relaxed_it": {"rev-vdW-DF2": {"lattice_longer_by_percent": 0.5, "distance_from_its_H_to_Ru_ang": 3.15}, "vdW-DF2": {"lattice_longer_by_percent": 3.6, "distance_from_its_H_to_Ru_ang": 3.28}}, "orbital_levels_from_the_vacuum_eV": {"about": "An empty level within 1.2 eV of the vacuum is left out.", "r²SCAN+rVV10": {"free_adsorbate": {"highest_filled": -8.42}}}, "runs_below": "They are those on the slab with its adsorbate, and any that ran out of memory. The references' had like inputs, and are left out with their warnings. The first steps were stopped after six on purpose, which the DFT code can call a failure.", "run_times": ["relaxations with a learned potential, and not DFT (88 atoms): 6 s on one shared H100.", "search for poses with the learned potential PET-MAD-S 1.6.0 and D3 (88 atoms): 825 s on 16 vCPUs (AMD EPYC).", "r²SCAN+rVV10 first steps from several poses in the DFT code, 3 runs (88 atoms): 731 to 1,401 s each on 8 vCPUs (AMD EPYC, Intel Xeon).", "r²SCAN+rVV10 relaxation, 4 runs (88 atoms): 72 to 94 s each on 8 vCPUs (AMD EPYC).", "r²SCAN+rVV10 single point, 4 runs (88 atoms): 365 to 1,510 s each on 8 vCPUs (AMD EPYC, Intel Xeon).", "rev-vdW-DF2 relaxation (88 atoms): 574 s on 8 vCPUs (Intel Xeon).", "rev-vdW-DF2 single point (88 atoms): 332 s on 8 vCPUs (Intel Xeon).", "vdW-DF2 relaxation (88 atoms): 567 s on 8 vCPUs (AMD EPYC).", "vdW-DF2 single point (88 atoms): 95 s on 8 vCPUs (AMD EPYC)."]}